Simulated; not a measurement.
{"formula": "Ag6Au2Se3S", "space_group": "C2", "property": "band gap", "method": {"name": "HSE06, without phonons or spin–orbit coupling, but for the values that name the coupling", "program": "dft", "known_error": "In our tests on 80 compounds of Cu or Ag, HSE06 missed the measured gap by 0.35 eV on average, and was usually too narrow."}, "notes": ["The change that spin–orbit coupling makes to the gap is from HSE06 made self-consistent with it."], "caution": "The crystal's structure or ground state is in some doubt; see the notes after the results.", "structure": {"cell": {"a": 14.075, "b": 9.965, "c": 9.977, "beta": 134.9}, "sites": [["Ag", "2a", 0, 0.0056, 0], ["Ag", "2a", 0, 0.5, 0], ["Ag", "2b", 0, 0.2479, 0.5], ["Ag", "2b", 0, 0.7417, 0.5], ["Ag", "4c", 0.1289, 0.1195, 0.3822], ["Ag", "4c", 0.1297, 0.6216, 0.8708], ["Ag", "4c", 0.2485, 0.3627, 0.3698], ["Ag", "4c", 0.2478, 0.8713, 0.128], ["Au", "4c", 0.1234, 0.745, 0.2478], ["Au", "4c", 0.1263, 0.4953, 0.4998], ["Se", "4c", 0.0184, 0.3521, 0.7859], ["Se", "4c", 0.0187, 0.888, 0.7496], ["Se", "4c", 0.2339, 0.1004, 0.7538], ["S", "4c", 0.2353, 0.13, 0.2258]], "relaxed_in": "r²SCAN", "starting_structure": "a calculated one from the Materials Project"}, "values": {"band_gap_eV": 0.91, "gap_type": "direct", "valence_top_at": "Γ", "conduction_bottom_at": "Γ", "least_direct_gap_eV": 0.91, "band_gap_with_spin_orbit_eV": 0.92, "least_direct_gap_with_spin_orbit_eV": 0.92}, "ground_state": {"method": "r²SCAN", "program": "dft", "energy_above_hull_meV_per_atom": 3, "band_gap_eV": 0.43, "band_gap_with_spin_orbit_eV": 0.45, "magnetic_order": "none"}, "notes_on_the_results": {"notes": ["The coupling changes the ground state's gap by at most a third, and on average narrows its direct gaps by under a third of the least one, so the bands are taken not to be inverted by it.", "The remaining notes are on the crystal's structure and ground state.", "The ground state's band edges weren't searched for again with spin–orbit coupling, so its gap with that may be too wide."]}, "run_times": {"this_property": ["HSE06 single point with band energies, 2 runs (24 atoms): 81 s (3×3×3 k-mesh, bands at 7 k-points) and 96 s (32 k-points, bands at 3 k-points) on 32 vCPUs (AMD EPYC).", "HSE06 single point with band energies (24 atoms, 2×2×2 k-mesh, bands at 3 k-points): 43 s on 16 vCPUs (AMD EPYC).", "HSE06 single point (24 atoms, 32 k-points): 63 s on 32 vCPUs (AMD EPYC).", "HSE06 single point, 2 runs (24 atoms): 31 s (2×2×2 k-mesh) and 81 s (3×3×3 k-mesh) on 16 vCPUs (AMD EPYC).", "HSE06+SOC single point (24 atoms, 3×3×3 k-mesh): 7.5 min on 32 vCPUs (AMD EPYC).", "Together these used 6.8 vCPU-hours."]}}